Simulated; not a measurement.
{"film": "amorphous Ga–Sn oxide (Ga:Sn = 1:1)", "defect": "an oxygen vacancy", "method": "Plane-wave PAW DFT in our DFT code, at the one k-point (¼, ¼, ¼) and at the film's own fixed lattice. r²SCAN found the structures, with the middle of a smooth cutoff at 330 eV in the searches and then at 540 eV. HSE06, DD-PBE0 and HISS are single points at those structures, at 510 eV. DD-PBE0 has 1/ε∞ = 0.279 of exact exchange, by the film's calculated ε∞, and HISS is a double range-separated hybrid. An even number of electrons was relaxed without spin, and then tested for a lower magnetic state in r²SCAN, but in the hybrids only at saddles with a narrow gap. \"HSE06, relaxed\" is no single point, but has each structure converged again in HSE06. At each charge DFT relaxed starting structures about the site, and for a full shell that stayed there a learned potential proposed more. The lowest form at the site was taken, which needn't be the lowest in the cell. Where hops were searched, it then settled, step by step, into any lower minimum that it reaches with its electrons kept, either over less than 0.2 eV or, if that minimum is no hop away, by a way no higher than its lowest hop. Values are for the settled form unless they say otherwise. A vacancy lies at that O site of the perfect film which is left over when all O are matched to those by the least movement, so it can move while trapped electrons stay on some of the same metals. An ionised one often settles at another site, and its main level then includes that move. Annealing, which wasn't done, would let an ionised one find lower sites and the glass close up further about it, and so raise its levels. Where no other start held two electrons, some moved metals or an O by 1 to 3 Å to make room for them, and how fast such a form arises is unknown. A formation energy has the Fermi level at the conduction edge, counts O from ½O₂ and H from ½H₂ at rest, and has Kumagai and Oba's correction for a charge's images. A level (q/q′) is the Fermi level at which those charges tie. Levels are counted from the same method's conduction edge in the perfect cell, with its atoms at rest, so a negative one is in the gap and a positive one in the band. A hop moves an O or H by over 1.5 Å to another site, or changes what an H is bonded to. It keeps any trapped electrons at every minimum and saddle on its way, and in r²SCAN has a barrier back of at least 0.15 eV. Its barrier is r²SCAN's highest saddle over the start, with no zero-point energy or correction for images. Where it has several, those within 0.1 eV of that one were tested too, and some lower ones, as where its prefactor is large. Its rate adds the waiting time over any of them that lengthens the wait by a quarter or more in some method. An untested one may still be the slowest. A rate is along that one way, and counts no time in any minimum but the start. A hop's end may fall further. A single hop may be undone, so these aren't the activation energies of diffusion. Rates are from harmonic transition-state theory with quantum modes and no thermal expansion, times Skodje and Truhlar's tunnelling factor for a parabolic barrier. A prefactor is one saddle's rate divided by exp(−barrier/kT), so it includes the zero-point energy, which the barrier leaves out. Every method's rate has r²SCAN's prefactor, in which any other mode within 15 cm⁻¹ of zero counts as 15. A site that has no such form, as one that traps nothing, has no value. A hop is a site's lowest of its sort in r²SCAN, even where the defect would sooner ionise. A site has no value where none of that sort was converged, and may have none where its search suggests a lower one, so those that have one needn't be typical. Nor has it one in a method in which the hop is shallow, with a filled level at its start or a counted saddle over the conduction edge or within 0.3 eV of it. Two sites of a cell that give the same values, as where they lead to one form, count once. Each quantity is over the sites that have it in all the methods shown, and a method that lacks over a fifth of its sites isn't shown. Sites are grouped by the metals about the vacant site, the hydroxyl's O or the hydride, and for a level about the O that was taken out.", "film's_making": "The film is modelled by 6 cubic and periodic cells of 154 atoms, with no surface and no hydrogen of their own. They're fully oxidised (Ga at +3, Sn at +4), so no cation dopes them, and they have no carriers. A learned potential cooled each from a melt, at 30 K/ps from 1,900 to 700 K, at no pressure. Its cations began mixed at random, and cells so small can't show whether they would separate. r²SCAN relaxed the cells to zero pressure, though a cube keeps a shear stress, mostly of 1 to 2 GPa, and aged them: it put a vacancy (neutral, and +2) or a proton at each O, or a hydride beside each metal atom, relaxed, undid that and relaxed again, and kept forms that were over 0.04 eV lower with no O–O or metal–metal bond. A wider search can still find lower ones. A sputtered or ALD film isn't made so, and its structure may differ.", "known_errors": {"levels": "A random sample of defects was repeated, across some tens of amorphous oxides of In or Sn with various other cations. At the same structures, 34 r²SCAN levels differed in VASP by 0.03 eV, and 70 formation energies by 0.05 (root mean squares; 2 and 4% of the gap). From each method's conduction edge, 136 levels lay on average 0.53 eV higher in r²SCAN than in the RPA with G₀W₀'s edge, and 0.38 higher in HSE06 (20 and 14% of G₀W₀'s gap). DD-PBE0's and HISS's differed from the RPA's by 2 and 4% of it (root mean squares), though their gaps are 19 and 23% wider. None of those was a one-electron level, or that of a hydroxyl's own search. The following tests are of the same methods in amorphous In–Ga–Zn oxides, and not in this film. At 34 sites r²SCAN's search was repeated with twice the effort and another seed. Of their 60 forms, 49 kept their energy within 0.05 eV. Seven came out lower, by up to 0.4 eV (about 30% of r²SCAN's gap), and four higher, by up to 0.75. Forms in five compositions were relaxed again in cells eight times as large, in r²SCAN at the lower cutoff and with no new search. Some bare vacancies then gave their electrons to the band, and fell by 0.4 to 1.5 eV (30% of r²SCAN's gap or more), so the small cell can hold forms that a film wouldn't. They were all three neutral ones whose filled level lay within 0.3 eV of the conduction edge, three of 13 from there to 0.7, and seven of nine at +1 within 0.6, but none of 13 deeper forms. With electrons kept at the defect, 39 levels moved by 0.05 eV (root mean square; 4% of that gap), and 81 formation energies by 0.06, but 20 others, in which more than five atoms move over 0.5 Å, by 0.18 (15%). Where the ionised vacancy barely stays at its site, how far it settles depends on the search. ", "hops": "A random sample of defects was repeated, across some tens of amorphous oxides of In or Sn with various other cations. At the same structures, 55 r²SCAN barriers differed in VASP by 0.04 eV (root mean square; 5% of their mean). Against the RPA at the same structures, 227 barriers differed by 14% of their mean in r²SCAN, 8% in HSE06, 7% in DD-PBE0 and 18% in HISS (root mean squares). On average r²SCAN's were 7% lower, and HISS's 7% higher. The following tests are of the same methods in amorphous In–Ga–Zn oxides, and not in this film. At 34 sites r²SCAN's search was repeated with twice the effort and another seed. Of their 50 lowest barriers, 37 stayed within 0.05 eV. The rest moved by a median of 24%, and three several-fold, mostly as the defect began in another form. At the full cutoff and with opposite finite differences, 12 hops' r²SCAN prefactors moved by 0.08 of a decade (root mean square; 20%), but the harmonic approximation itself wasn't tested. Converged again in cells eight times as large, in r²SCAN at the lower cutoff, 61 barriers moved by 0.10 eV (root mean square; 12% of their mean), and most where the defect rearranges the film widely. Nine more had saddles whose filled level lay over r²SCAN's conduction edge or within 0.3 eV of it, and at least four of those ionised. Even with their electrons kept at the defect, the nine fell by 25% on average (17% in HSE06 at those structures), and two by over 75%. "}, "lab_check": {"levels": "Nothing that this method gives for defects in this film has been checked against measurements. Against six measured amorphous oxides with Sn or Mg, HSE06's gaps were on average 31% too narrow, and HISS's and DD-PBE0's 12 and 15% off (root mean squares). What follows is of the same method in oxides of In, Ga and Zn alone. We found no measured thermodynamic level or formation energy of this defect in an amorphous film, so those and their trends with composition are unchecked. In crystalline ZnO, each method makes the vacancy deep, with no stable +1 charge, as is observed. Its filled level's depth there was 32% (1.0 eV) less than its absorption peak's energy in HSE06, which misses our bar of 0.8 eV, and 9 to 11% less in DD-PBE0 and HISS. With no bar set, 53 neutral vacancies' filled levels in amorphous InGaZnO₄ were compared with the mean optical depths of states in two sorts of transistor, which were put down to vacancies only by comparison with DFT. On average HSE06's were 17 and 31% too shallow, DD-PBE0's 36 and 13% too deep, and HISS's within 15%. HSE06's gap of amorphous InGaZnO₄ is 21% under measured ones, and DD-PBE0's and HISS's are 8 to 9% over.", "hops": "Nothing that this method gives for defects in this film has been checked against measurements. Against six measured amorphous oxides with Sn or Mg, HSE06's gaps were on average 31% too narrow, and HISS's and DD-PBE0's 12 and 15% off (root mean squares). What follows is of the same method in oxides of In, Ga and Zn alone. We found no measured barrier or rate that is known to be this defect's, so these values are unchecked. Models of films' anneals and transistors' drift that were built on like calculations have missed their tests against measurements."}, "density_g/cm³": 5.95, "sites": "12 in 6 cells, each chosen at random, apart from its cell's others", "mean_gap_eV": {"r²SCAN": 1.58, "HSE06": 2.63, "DD-PBE0": 3.62, "HISS": 3.63, "HSE06, relaxed": 2.71}, "sites_that_trap_no_further_electrons_in_r²SCAN,_which_alone_searched_them": 0, "other_sites_by_their_stable_charge_at_the_conduction_edge,_before_any_hop": {"r²SCAN": {"+2": 9, "0": 3}, "HSE06": {"+2": 7, "0": 5}, "DD-PBE0": {"0": 9, "+2": 3}, "HISS": {"0": 8, "+2": 4}, "HSE06, relaxed": {"+2": 7, "0": 5}}, "sites_whose_lowest_way_out_found_in_r²SCAN_is_to_ionise,_by_charge": {"0": 11}, "the level (+2/0) from the conduction edge, in eV": {"sites": 12, "mean": {"r²SCAN": 0.23, "HSE06": 0.06, "DD-PBE0": -0.34, "HISS": -0.24, "HSE06, relaxed": 0.0}, "standard_deviation": {"r²SCAN": 0.55, "HSE06": 0.57, "DD-PBE0": 0.58, "HISS": 0.61, "HSE06, relaxed": 0.56}, "least": {"r²SCAN": -0.91, "HSE06": -1.13, "DD-PBE0": -1.56, "HISS": -1.55, "HSE06, relaxed": -1.18}, "most": {"r²SCAN": 1.01, "HSE06": 0.89, "DD-PBE0": 0.49, "HISS": 0.65, "HSE06, relaxed": 0.79}, "HSE06's_mean_by_the_metals": {"Ga2Sn": "0.35 at 3 sites", "GaSn2": "-0.22 at 5 sites"}, "note": "At 1 of the film's sites the form at charge 0 lies over 1 eV above another trap that its search found, and such sites raise the mean. At 1 of those 12 sites it rests on a form that is shallow in r²SCAN, with a filled level over the conduction edge or within 0.3 eV of it, and half or more of such forms ionised in a larger cell of an In–Ga–Zn oxide."}, "the level (+2/0) from the conduction edge once each charge has made the most downhill of its lowest few hops, if any, in eV": {"sites": 12, "mean": {"r²SCAN": 0.38, "HSE06": 0.2, "DD-PBE0": -0.21, "HISS": -0.12, "HSE06, relaxed": 0.14}, "standard_deviation": {"r²SCAN": 0.51, "HSE06": 0.53, "DD-PBE0": 0.54, "HISS": 0.59, "HSE06, relaxed": 0.52}, "least": {"r²SCAN": -0.21, "HSE06": -0.41, "DD-PBE0": -0.83, "HISS": -0.85, "HSE06, relaxed": -0.47}, "most": {"r²SCAN": 1.4, "HSE06": 1.29, "DD-PBE0": 0.91, "HISS": 1.16, "HSE06, relaxed": 1.24}, "HSE06's_mean_by_the_metals": {"Ga2Sn": "0.62 at 3 sites", "GaSn2": "-0.04 at 5 sites"}, "note": "At 1 of the film's sites the form at charge 0 lies over 1 eV above another trap that its search found, and such sites raise the mean. At 1 of those 12 sites it rests on a form that is shallow in r²SCAN, with a filled level over the conduction edge or within 0.3 eV of it, and half or more of such forms ionised in a larger cell of an In–Ga–Zn oxide."}, "the level (+2/0) from the conduction edge with both charges at the chosen site, before any settling elsewhere, in eV": {"sites": 12, "mean": {"r²SCAN": 0.0, "HSE06": -0.16, "DD-PBE0": -0.57, "HISS": -0.49, "HSE06, relaxed": -0.22}, "standard_deviation": {"r²SCAN": 0.46, "HSE06": 0.47, "DD-PBE0": 0.48, "HISS": 0.5, "HSE06, relaxed": 0.47}, "least": {"r²SCAN": -0.91, "HSE06": -1.13, "DD-PBE0": -1.56, "HISS": -1.55, "HSE06, relaxed": -1.18}, "most": {"r²SCAN": 0.65, "HSE06": 0.48, "DD-PBE0": 0.09, "HISS": 0.22, "HSE06, relaxed": 0.43}, "HSE06's_mean_by_the_metals": {"Ga2Sn": "0.22 at 3 sites", "GaSn2": "-0.45 at 5 sites"}, "note": "At 1 of the film's sites the form at charge 0 lies over 1 eV above another trap that its search found, and such sites raise the mean. At 1 of those 12 sites it rests on a form that is shallow in r²SCAN, with a filled level over the conduction edge or within 0.3 eV of it, and half or more of such forms ionised in a larger cell of an In–Ga–Zn oxide."}, "the formation energy at charge +2, in eV": {"sites": 12, "mean": {"r²SCAN": 2.92, "HSE06": 3.05, "DD-PBE0": 3.92, "HISS": 4.05, "HSE06, relaxed": 3.16}, "standard_deviation": {"r²SCAN": 0.82, "HSE06": 0.86, "DD-PBE0": 0.88, "HISS": 0.95, "HSE06, relaxed": 0.83}, "least": {"r²SCAN": 1.68, "HSE06": 1.67, "DD-PBE0": 2.49, "HISS": 2.38, "HSE06, relaxed": 1.89}, "most": {"r²SCAN": 4.33, "HSE06": 4.6, "DD-PBE0": 5.5, "HISS": 5.78, "HSE06, relaxed": 4.69}}, "the formation energy at charge 0, in eV": {"sites": 12, "mean": {"r²SCAN": 3.38, "HSE06": 3.17, "DD-PBE0": 3.24, "HISS": 3.56, "HSE06, relaxed": 3.17}, "standard_deviation": {"r²SCAN": 0.57, "HSE06": 0.57, "DD-PBE0": 0.57, "HISS": 0.59, "HSE06, relaxed": 0.56}, "least": {"r²SCAN": 2.51, "HSE06": 2.33, "DD-PBE0": 2.39, "HISS": 2.67, "HSE06, relaxed": 2.33}, "most": {"r²SCAN": 4.4, "HSE06": 4.26, "DD-PBE0": 4.35, "HISS": 4.8, "HSE06, relaxed": 4.25}, "HSE06's_mean_by_the_metals": {"Ga2Sn": "3.52 at 3 sites", "GaSn2": "3.03 at 5 sites"}, "note": "At 1 of the film's sites the form at charge 0 lies over 1 eV above another trap that its search found, and such sites raise the mean. At 1 of those 12 sites it rests on a form that is shallow in r²SCAN, with a filled level over the conduction edge or within 0.3 eV of it, and half or more of such forms ionised in a larger cell of an In–Ga–Zn oxide."}, "the trapped electrons' Kohn–Sham level, where it's the highest filled one, at charge 0, from the conduction edge, in eV": {"sites": 12, "mean": {"r²SCAN": -1.06, "HSE06": -1.69, "DD-PBE0": -2.58, "HISS": -2.3, "HSE06, relaxed": -1.81}, "standard_deviation": {"r²SCAN": 0.41, "HSE06": 0.5, "DD-PBE0": 0.53, "HISS": 0.6, "HSE06, relaxed": 0.4}, "least": {"r²SCAN": -1.45, "HSE06": -2.14, "DD-PBE0": -3.05, "HISS": -2.82, "HSE06, relaxed": -2.25}, "most": {"r²SCAN": -0.01, "HSE06": -0.38, "DD-PBE0": -1.17, "HISS": -0.72, "HSE06, relaxed": -0.83}, "HSE06's_mean_by_the_metals": {"Ga2Sn": "-1.52 at 3 sites", "GaSn2": "-1.85 at 5 sites"}, "note": "It leaves out any site whose level is buried in the valence band in one of these methods, and so may be too shallow. At 1 of those 12 sites it rests on a form that is shallow in r²SCAN, with a filled level over the conduction edge or within 0.3 eV of it, and half or more of such forms ionised in a larger cell of an In–Ga–Zn oxide."}, "the barrier of the lowest hop found at charge +2 (the vacancy moves), in eV": {"sites": 11, "mean": {"r²SCAN": 0.69, "HSE06": 0.7, "DD-PBE0": 0.71, "HISS": 0.75, "HSE06, relaxed": 0.7}, "standard_deviation": {"r²SCAN": 0.34, "HSE06": 0.37, "DD-PBE0": 0.39, "HISS": 0.46, "HSE06, relaxed": 0.37}, "least": {"r²SCAN": 0.21, "HSE06": 0.22, "DD-PBE0": 0.21, "HISS": 0.17, "HSE06, relaxed": 0.21}, "most": {"r²SCAN": 1.39, "HSE06": 1.5, "DD-PBE0": 1.54, "HISS": 1.67, "HSE06, relaxed": 1.49}}, "log10 of the rate per second of the lowest hop found at charge +2 (the vacancy moves), at 100 °C": {"sites": 10, "mean": {"r²SCAN": 3.1, "HSE06": 2.9, "DD-PBE0": 2.7, "HISS": 2.0, "HSE06, relaxed": 2.9}, "standard_deviation": {"r²SCAN": 4.3, "HSE06": 4.7, "DD-PBE0": 4.9, "HISS": 5.9, "HSE06, relaxed": 4.7}}, "log10 of the rate per second of the lowest hop found at charge +2 (the vacancy moves), at 250 °C": {"sites": 10, "mean": {"r²SCAN": 5.9, "HSE06": 5.7, "DD-PBE0": 5.6, "HISS": 5.1, "HSE06, relaxed": 5.7}, "standard_deviation": {"r²SCAN": 3.0, "HSE06": 3.3, "DD-PBE0": 3.4, "HISS": 4.2, "HSE06, relaxed": 3.3}}, "log10 of the rate per second of the lowest hop found at charge +2 (the vacancy moves), at 400 °C": {"sites": 10, "mean": {"r²SCAN": 7.4, "HSE06": 7.3, "DD-PBE0": 7.2, "HISS": 6.9, "HSE06, relaxed": 7.3}, "standard_deviation": {"r²SCAN": 2.4, "HSE06": 2.6, "DD-PBE0": 2.7, "HISS": 3.2, "HSE06, relaxed": 2.6}}, "the barrier of the lowest hop found at charge 0 (the vacancy moves), in eV": {"sites": 8, "mean": {"DD-PBE0": 1.73}, "standard_deviation": {"DD-PBE0": 0.93}, "least": {"DD-PBE0": 0.71}, "most": {"DD-PBE0": 3.14}, "note": "In r²SCAN the defect would probably ionise first at 7 of them, and the hop is shallow at 7 of them, where a larger cell would probably lower its barrier."}, "log10 of the rate per second of the lowest hop found at charge 0 (the vacancy moves), at 100 °C": {"sites": 8, "mean": {"DD-PBE0": -9.1}, "standard_deviation": {"DD-PBE0": 11.4}}, "log10 of the rate per second of the lowest hop found at charge 0 (the vacancy moves), at 250 °C": {"sites": 8, "mean": {"DD-PBE0": -2.5}, "standard_deviation": {"DD-PBE0": 7.9}}, "log10 of the rate per second of the lowest hop found at charge 0 (the vacancy moves), at 400 °C": {"sites": 8, "mean": {"DD-PBE0": 1.2}, "standard_deviation": {"DD-PBE0": 6.0}}}